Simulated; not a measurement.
{"formula": "BiRhS", "space_group": "P2_13", "property": "point defect", "of": {"defect": "O on S's site"}, "method": {"name": "HSE06 supercell at one k-point, with the atoms held where r²SCAN left them after a search in PBEsol, and corrected for its size", "program": "VASP 6.6.1, with our DFT code for the band gap and the permittivities, and pydefect 0.10.1 for the correction", "known_error": "This sort of defect wasn't checked systematically, but donors' levels deeper than 0.1 eV were 0.3 eV from measured ones on average, and anion vacancies' 0.5 eV."}, "notes": ["An electron that might trap itself beside it wasn't sought. Only the nearest neighbours are listed, so longer bonds may be left out.", "The remaining notes are on the crystal's structure and ground state.", "Without spin–orbit coupling, the gap in r²SCAN of a compound of Pb, Bi or Po can be far wider than the real one, as it is in PbTe and Bi₂Te₃.", "With spin–orbit coupling a gap in r²SCAN is usually too narrow, so it needn't be nearer the real one than the gap without."], "values": {"host_band_gap_eV": 0.94, "stable_charges": [0], "transition_levels": []}, "structure": {"cell": {"a": 6.183}, "sites": [["Bi", "4a", 0.3723, 0.3723, 0.3723], ["Rh", "4a", 0.0205, 0.0205, 0.0205], ["S", "4a", 0.6185, 0.6185, 0.6185]], "relaxed_in": "r²SCAN", "starting_structure": "a calculated one from the Materials Project"}, "ground_state": {"method": "r²SCAN", "program": "our DFT code", "energy_above_hull_meV_per_atom": 0, "magnetic_order": "none"}, "notes_on_the_results": {"notes": ["Charges from +2 to −2 were calculated, in a supercell of 48 atoms whose images lie 10.7 Å apart. There, at one mean-value k-point, away from Γ, VASP relaxed 14 defect structures with PBEsol, and then, with r²SCAN, the best at each charge that the defect held. A relaxation stops, often at its first step in the second functional, once it is predicted to gain under 4 meV more in the first or 8 meV in the second, and that gain is counted. One that runs out of steps may have up to 50 meV left. The size correction (after Kumagai and Oba) uses a static permittivity of 32.", "VASP then ran HSE06 on two of the defect's structures and on the perfect cell, with the atoms held. Those are the states that were stable in r²SCAN or might become so, and the hybrid hasn't tested any other charge. The valence-band top is the perfect cell's highest level, moved by r²SCAN's step from its k-point to the true top, and the gap of 0.9 eV is HSE06's by our DFT code. These values leave out spin–orbit coupling, which narrows the ground state's gap by 0.14 eV.", "The defect is neutral at every Fermi level, with no level found in the gap. No positive state was found to be stable in the gap. No negative state was found to be stable in the gap.", "Counting from the valence-band top, the study from r²SCAN's energies, in the same gap, has no level in the gap.", "At a charge of 0, it has 1 Bi at 2.21 Å and 3 Rh at 2.44 to 2.58 Å, where S had 3 Rh at 2.47 Å and 1 Bi at 2.64 Å.", "In HSE06 some of the charge is in a band at a charge of +1, so that state is left out."]}, "run_times": {"this_property": ["Our DFT code, HSE06 single point with band energies (12 atoms, 54 k-points, bands at 4 k-points): 71 s on 16 vCPUs (AMD EPYC).", "Our DFT code, HSE06 single point (12 atoms, 54 k-points): 29 s on 16 vCPUs (AMD EPYC).", "Our DFT code, r²SCAN single point with band energies (12 atoms, 5×5×5 k-mesh, bands at 4 k-points): 12 s on 4 vCPUs (AMD EPYC).", "Our DFT code, r²SCAN DFPT Γ-point phonons, permittivity and Born charges with their ground state (12 atoms, 5×5×5 k-mesh, further k-points of its own for the field's response): 50 s on 16 vCPUs (AMD EPYC).", "pydefect, finite-size charge corrections, 16 runs: 2 to 3 s each on 4 vCPUs, summing to 35 s.", "Its runs, timed or not, include those on the perfect crystal, and the semilocal search for the defect's structures."]}}